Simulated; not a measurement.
{"formula": "Au6In5", "space_group": "Cmmm", "property": "Mössbauer parameters", "of": {"nucleus": "197Au"}, "method": {"name": "r²SCAN", "program": "dft", "known_error": "Those of linear gold(I) were 11 to 38% too small, and those of square-planar gold(III) up to 1.9 mm/s off, most of all where the measured one is near zero."}, "notes": ["Spin–orbit coupling is left out, which can move the gradients at and beside Au and In. In our tests it moved some heavy elements' by next to nothing, and Bi's in Bi₂Se₃ by over half.", "Where the asymmetry is near 1, the signs and Vzz's axis say little.", "The line was fitted to shifts from −1.47 to +2.45 mm/s, so one outside that range may be further off."], "caution": "Some of these results are doubtful; see the notes after them.", "structure": {"cell": {"a": 4.246, "b": 29.947, "c": 3.678}, "sites": [["Au", "4i", 0, 0.0445, 0], ["Au", "4i", 0, 0.3938, 0], ["Au", "4j", 0, 0.2165, 0.5], ["In", "2c", 0.5, 0, 0.5], ["In", "4i", 0, 0.3012, 0], ["In", "4j", 0, 0.1222, 0.5]], "relaxed_in": "r²SCAN", "starting_structure": "a calculated one from the Alexandria database"}, "values": {"sites": {"Au1": {"isomer_shift_mm_per_s": null, "quadrupole_splitting_mm_per_s": -2.63, "Vzz_1e21_V_per_m2": -22.3, "asymmetry": 0.85, "Vzz_axis": "along b (towards a neighbouring Au)"}, "Au2": {"isomer_shift_mm_per_s": null, "quadrupole_splitting_mm_per_s": 1.61, "Vzz_1e21_V_per_m2": 14.4, "asymmetry": 0.55, "Vzz_axis": "along c"}, "Au3": {"isomer_shift_mm_per_s": null, "quadrupole_splitting_mm_per_s": 1.39, "Vzz_1e21_V_per_m2": 13.0, "asymmetry": 0.15, "Vzz_axis": "along c"}}}, "ground_state": {"method": "r²SCAN", "program": "dft", "energy_above_hull_meV_per_atom": 45, "magnetic_order": "none"}, "notes_on_the_results": {"notes": ["The parameters are for atoms at rest. Velocities are for the γ ray of 77.3 keV. The splitting has the sign of eQVzz, for the ground level's tabulated quadrupole moment Q of +547 mb (Stone, IAEA, INDC(NDS)-0833, 2021). A site's number counts its element's sites in the structure's order.", "At Au1 the isomer shift comes out as +2.66 mm/s.", "At Au2 the isomer shift comes out as +3.62 mm/s.", "At Au2, a coarser mesh of k-points changes the quadrupole splitting by 0.11 mm/s.", "At Au3 the isomer shift comes out as +3.71 mm/s.", "At Au3, a coarser mesh of k-points changes the quadrupole splitting by 0.07 mm/s.", "By Löwdin's projections in the DFT code, Au1's d orbitals hold 9.69 electrons, and dxy + dx²−y² − (dxz + dyz)/2 − dz² is +0.04, with z along the axis of Vzz; Au2's d orbitals hold 9.66 electrons, and dxy + dx²−y² − (dxz + dyz)/2 − dz² is −0.01, with z along the axis of Vzz; Au3's d orbitals hold 9.65 electrons, and dxy + dx²−y² − (dxz + dyz)/2 − dz² is −0.02, with z along the axis of Vzz. These counts move charge from anions to cations, so they compare only between sites with like neighbours, and to about 0.03 electron. A positive imbalance makes Vzz more positive, but uneven p orbitals, which aren't counted, often outweigh it.", "The isomer shift is against a source in Pt, from the density at the nucleus by a straight line that is fitted to the measured shifts of 12 sites. It misses those by nearly a fifth of their range, so the shift isn't given as a value."]}, "run_times": {"this_property": ["r²SCAN single point with electric field gradients (11 atoms, 810 k-points): 39 s on 4 vCPUs (Intel Xeon).", "r²SCAN single point with electric field gradients on a coarser k-mesh as a check (11 atoms, 384 k-points): 44 s on 4 vCPUs (Intel Xeon).", "r²SCAN single point (11 atoms, 384 k-points): 49 s on 4 vCPUs (AMD EPYC).", "Together these used 8.8 vCPU-minutes."]}}